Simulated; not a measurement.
{"material": "amorphous SiO₂/largely crystalline HfO₂ with an oxide layer of 50% Eu and 50% Lu, at 10.9×10¹⁴ cations/cm²", "family": "thinner and thicker dipole layers between amorphous silica and largely crystalline hafnia", "design": {"dopant": "Eu", "codopant": "Lu", "share": 50, "cations": 12}, "added_cations_1e14_per_cm2": {"Eu": 5.44, "Lu": 5.44}, "method": "Learned potentials made this structure. NEP89 quenched the two films, and PET-MAD relaxed them, and then, with every mass set to 25 u, melted the middle of the stack at 5000 K, held it at 3200 K for 4.5 ps, cooled it to 1400 K in 9 ps and then to 100 K, and relaxed it. r²SCAN in VASP at 420 eV (PAW, Γ point, dipole correction) then relaxed it for up to 12 steps, towards 0.12 eV/Å. Atoms tagged 0 stayed where the potentials put them, and those tagged 2 moved as one body. A threshold shift is the vacuum step of a blank, which is the same stack with a layer of HfO₂, less this stack's. The learned potential is poor for open 4f shells, so it melted Y in place of Eu, and only the DFT relaxation tells the two apart. There Eu is trivalent, with its 4f electrons held in the core, so their levels are left out of the gap. Our DFT code has no PAW file of Eu, Gd or Yb with 4f in the core, so VASP calculated these cells. The undoped ones are our DFT code's. The blank's layer has as many cations as this one. What HSE06 adds to the blank is taken from a blank with eight. No cell was tested for whether bonds still join the silica to the hafnia.", "check_against_measurements": "At this dose the method failed its check. With La, Al and Y, mean shifts from the blank were 0.37 V off, where predicting no shift gives 0.29, though the three came out in the measured order. From the stack with no layer, which wasn't the check's zero, they were 0.20 V off. The measured values were interpolated or scaled from other doses, and the other elements and quantities are unchecked at this one. No measured shift was compared for Eu. No measured shift was compared for Lu.", "limits": "There is no silicon channel, gate metal or fixed charge, and the layer was put at the interface by hand. The potentials have no explicit long-range electrostatics. PET-MAD's energies favour large dipoles more than r²SCAN's do, so it probably exaggerates differences between layers. The slab's free faces can set its gap. The melt's height is fixed by an assumed volume for each oxide, which the added thickness mostly repeats.", "note": "This is one small glass. Its step scatters from glass to glass by 0.6 to 1.2 V, depending on the layer, so only the mean of many is a prediction. A state's shares are of its weight inside VASP's PAW spheres, and another division would give other shares.", "zero_of_the_shifts": "The blank only adds HfO₂ to HfO₂, which should shift nothing, yet its vacuum step lies 0.41 ± 0.05 V from that of the stack with no layer, for an unknown cause. So the zero of these shifts is unsure by about that much, and those from the blank were mostly more negative than the measured ones.", "threshold_shift_of_all_cells_V": {"mean": -0.545, "standard_error": 0.083, "cells": 128, "mean_from_the_stack_with_no_layer": -0.135}, "r2SCAN": {"vacuum_step_hafnia_less_silica_eV": -1.158, "slab_gap_eV": 2.936, "highest_filled_state_shares": {"O": 0.89, "Si": 0.01, "Hf": 0.0, "Eu": 0.01, "Lu": 0.09}, "lowest_empty_state_shares": {"O": 0.49, "Si": 0.44, "Hf": 0.0, "Eu": 0.07, "Lu": 0.0}, "threshold_shift_V": -0.787, "largest_force_left_eV_per_angstrom": 0.232, "dopants": {"Eu": {"effective_coordination_number": 5.71, "oxygen_bond_angstrom": 2.303, "share_of_its_oxygens_on_Si": 0.58, "share_of_its_oxygens_on_Hf": 0.45}, "Lu": {"effective_coordination_number": 5.33, "oxygen_bond_angstrom": 2.175, "share_of_its_oxygens_on_Si": 0.5, "share_of_its_oxygens_on_Hf": 0.54}}, "Si_O_Si_bridges": 34, "oxygens_on_one_Si": 27, "O_O_bonds": 0}, "structure_from_the_learned_potentials": {"cell_angstrom": [10.5, 10.5, 30.0], "elements": "O O O O O Si Si O O O O O O O Si O O Si O O O Si Si Si Si O O Si O O O Si O Si O O O O O O O Si O O O Si O Si O O Si Si O O Si O Si O O Si Si O O O Si O Si O O Si O Si Hf Hf Hf Hf Hf O O O O Hf O O Hf O Hf Hf Hf O O O O Hf O Hf O O O O O O O O O O O O O O O Hf Hf O Hf O Hf O O O Hf O Hf O O O O Hf O Hf O Hf Hf Hf O O O O O O O O O Hf O O O Eu O Eu Eu O O O Lu O Eu Eu O O O Eu O O O O Lu Lu O Lu Lu O Lu O", "tags": "111011110011111000011110100010110000011011011000010000010010110001100001212121212122212122111222111222212211211212212212111122111111212212212211111111111111111111111111111111", "positions_angstrom": [[9.116, 6.768, 17.062], [2.262, 7.54, 10.369], [2.157, 4.528, 9.906], [6.349, 4.383, 5.651], [7.857, 9.151, 12.009], [6.439, 9.249, 16.395], [9.253, 5.434, 12.647], [7.746, 9.615, 15.457], [3.03, 7.819, 6.003], [0.044, 4.913, 8.381], [0.024, 0.261, 10.032], [8.391, 1.412, 11.733], [8.542, 6.534, 11.608], [5.05, 2.454, 15.249], [3.434, 0.776, 10.648], [4.617, 9.996, 6.171], [5.6, 1.878, 5.657], [1.66, 4.864, 8.437], [2.139, 3.711, 7.405], [8.904, 5.529, 14.225], [3.641, 0.657, 13.952], [4.729, 1.825, 13.731], [2.444, 8.697, 9.319], [7.954, 4.515, 5.915], [5.334, 4.777, 17.537], [3.749, 8.804, 8.352], [10.024, 2.492, 7.337], [2.183, 3.877, 5.784], [6.124, 0.995, 13.433], [4.959, 3.397, 7.73], [2.543, 10.055, 10.17], [9.031, 2.795, 11.262], [3.728, 3.622, 5.354], [8.817, 10.15, 6.051], [9.662, 0.844, 5.319], [1.021, 2.878, 5.189], [1.15, 9.013, 8.35], [5.544, 3.173, 17.86], [6.604, 8.294, 9.588], [2.187, 6.271, 7.842], [8.566, 4.027, 12.159], [1.724, 3.274, 16.025], [5.723, 0.973, 8.13], [9.356, 8.485, 9.784], [3.774, 1.886, 9.532], [6.803, 7.678, 8.202], [1.872, 5.429, 5.376], [10.202, 9.527, 8.834], [5.679, 7.827, 7.033], [2.262, 1.522, 11.514], [5.149, 3.364, 6.102], [10.038, 2.383, 5.709], [9.385, 9.998, 7.552], [8.171, 4.303, 7.53], [5.798, 0.552, 6.548], [6.272, 2.409, 10.103], [9.48, 3.697, 8.278], [8.848, 3.365, 5.169], [0.142, 2.53, 11.53], [4.233, 8.568, 6.838], [8.953, 8.091, 11.358], [8.989, 3.118, 9.676], [7.244, 10.468, 6.168], [8.555, 5.945, 5.398], [9.135, 7.288, 6.118], [0.369, 5.412, 12.381], [5.218, 2.323, 8.931], [8.223, 7.359, 7.477], [0.26, 7.228, 6.295], [1.817, 6.752, 6.331], [8.934, 8.699, 5.316], [0.674, 0.952, 11.414], [0.86, 1.429, 24.395], [5.126, 5.176, 20.752], [3.455, 3.179, 23.31], [10.348, 4.871, 20.631], [8.703, 6.679, 23.287], [6.787, 4.446, 20.229], [2.338, 4.928, 23.015], [3.587, 6.636, 21.129], [7.583, 4.93, 23.002], [2.463, 3.109, 19.394], [4.826, 3.183, 24.784], [7.268, 10.173, 24.82], [6.12, 1.428, 24.406], [9.202, 8.543, 19.029], [3.456, 6.681, 23.307], [2.454, 6.717, 19.245], [8.701, 10.179, 23.286], [2.012, 3.177, 24.831], [6.078, 6.979, 20.403], [1.099, 3.112, 20.934], [4.308, 5.303, 18.812], [6.12, 4.929, 24.404], [10.07, 3.179, 24.762], [0.864, 4.926, 24.397], [8.234, 2.855, 16.836], [9.359, 1.086, 15.181], [0.281, 3.761, 16.635], [4.865, 1.435, 22.825], [4.865, 8.429, 22.823], [7.269, 6.679, 24.818], [2.01, 6.679, 24.824], [3.655, 10.221, 21.255], [7.584, 8.428, 22.999], [10.112, 1.432, 22.805], [0.981, 6.911, 20.56], [9.056, 3.146, 21.095], [10.113, 8.433, 22.807], [6.059, 9.937, 20.535], [10.23, 8.282, 12.34], [6.122, 8.426, 24.402], [4.35, 1.557, 17.046], [7.268, 3.18, 24.82], [0.864, 8.43, 24.395], [9.208, 4.719, 18.998], [3.453, 10.182, 23.306], [4.824, 10.182, 24.778], [6.936, 5.172, 17.649], [2.009, 10.18, 24.828], [10.321, 1.473, 20.595], [9.011, 6.619, 21.103], [4.97, 1.232, 20.726], [1.119, 1.74, 18.824], [10.071, 6.68, 24.761], [4.824, 6.681, 24.783], [1.399, 7.86, 17.922], [4.754, 8.473, 20.724], [4.244, 3.093, 12.878], [10.227, 8.378, 17.014], [3.963, 3.223, 20.95], [7.667, 3.25, 18.907], [8.701, 3.18, 23.287], [10.115, 1.7, 16.948], [2.337, 1.431, 23.012], [10.112, 4.927, 22.809], [8.932, 10.257, 21.137], [2.339, 8.433, 23.014], [4.863, 4.934, 22.824], [0.904, 10.098, 20.421], [10.068, 10.185, 24.76], [7.584, 1.428, 23.009], [6.092, 0.373, 16.95], [10.226, 8.509, 20.749], [1.335, 1.736, 15.695], [2.756, 8.675, 13.566], [3.776, 1.314, 19.049], [2.075, 3.954, 11.908], [3.154, 5.735, 12.757], [6.812, 0.375, 10.818], [4.725, 9.314, 13.408], [6.636, 1.734, 19.784], [9.07, 1.561, 18.888], [2.872, 3.149, 17.224], [4.083, 4.759, 14.301], [5.306, 8.737, 15.398], [7.859, 6.664, 19.039], [7.276, 1.448, 15.323], [4.709, 0.11, 11.386], [0.184, 8.835, 15.127], [4.758, 5.332, 16.178], [7.674, 10.272, 19.203], [0.498, 0.243, 12.857], [6.823, 8.562, 17.807], [2.203, 4.067, 14.742], [0.151, 10.308, 17.445], [1.697, 7.26, 12.34], [9.286, 9.743, 13.763], [3.554, 8.462, 19.149], [1.832, 10.292, 14.748], [2.13, 10.139, 18.592], [3.104, 0.074, 16.702], [8.952, 4.922, 16.215], [1.56, 4.88, 19.179]]}, "structure_after_r2SCAN": {"cell_angstrom": [10.5, 10.5, 30.0], "elements": "O O O O O Si Si O O O O O O O Si O O Si O O O Si Si Si Si O O Si O O O Si O Si O O O O O O O Si O O O Si O Si O O Si Si O O Si O Si O O Si Si O O O Si O Si O O Si O Si Hf Hf Hf Hf Hf O O O O Hf O O Hf O Hf Hf Hf O O O O Hf O Hf O O O O O O O O O O O O O O O Hf Hf O Hf O Hf O O O Hf O Hf O O O O Hf O Hf O Hf Hf Hf O O O O O O O O O Hf O O O Eu O Eu Eu O O O Lu O Eu Eu O O O Eu O O O O Lu Lu O Lu Lu O Lu O", "tags": "111011110011111000011110100010110000011011011000010000010010110001100001212121212122212122111222111222212211211212212212111122111111212212212211111111111111111111111111111111", "positions_angstrom": [[9.099, 7.098, 16.686], [2.248, 7.561, 10.382], [2.21, 4.55, 9.871], [6.349, 4.383, 5.651], [7.8, 9.126, 11.952], [6.489, 9.492, 16.135], [9.186, 5.443, 12.526], [7.914, 9.826, 15.365], [3.03, 7.819, 6.003], [0.044, 4.913, 8.381], [-0.013, 0.305, 9.94], [8.459, 1.35, 11.713], [8.476, 6.511, 11.467], [5.053, 2.637, 14.861], [3.396, 0.804, 10.502], [4.617, 9.996, 6.171], [5.6, 1.878, 5.657], [1.66, 4.864, 8.437], [2.139, 3.711, 7.405], [8.757, 5.588, 14.063], [3.644, 0.749, 13.634], [4.742, 1.895, 13.381], [2.436, 8.693, 9.312], [7.954, 4.515, 5.915], [5.4, 5.022, 17.133], [3.749, 8.804, 8.352], [10.024, 2.492, 7.337], [2.183, 3.877, 5.784], [6.134, 1.071, 13.104], [4.959, 3.397, 7.73], [2.461, 10.072, 10.147], [9.022, 2.769, 11.227], [3.728, 3.622, 5.354], [8.817, 10.15, 6.051], [9.662, 0.844, 5.319], [1.021, 2.878, 5.189], [1.15, 9.013, 8.35], [5.592, 3.422, 17.464], [6.594, 8.322, 9.576], [2.187, 6.271, 7.842], [8.509, 3.996, 12.114], [1.815, 3.524, 15.65], [5.723, 0.973, 8.13], [9.304, 8.504, 9.73], [3.697, 1.87, 9.346], [6.803, 7.678, 8.202], [1.872, 5.429, 5.376], [10.202, 9.527, 8.834], [5.679, 7.827, 7.033], [2.26, 1.604, 11.355], [5.149, 3.364, 6.102], [10.038, 2.383, 5.709], [9.385, 9.998, 7.552], [8.171, 4.303, 7.53], [5.798, 0.552, 6.548], [6.202, 2.46, 10.109], [9.48, 3.697, 8.278], [8.848, 3.365, 5.169], [0.14, 2.572, 11.42], [4.233, 8.568, 6.838], [8.883, 8.074, 11.28], [8.929, 3.089, 9.644], [7.244, 10.468, 6.168], [8.555, 5.945, 5.398], [9.135, 7.288, 6.118], [0.303, 5.457, 12.323], [5.186, 2.333, 8.913], [8.223, 7.359, 7.477], [0.26, 7.228, 6.295], [1.817, 6.752, 6.331], [8.934, 8.699, 5.316], [0.697, 1.004, 11.277], [0.862, 1.771, 23.95], [5.125, 5.519, 20.324], [3.456, 3.522, 22.865], [10.404, 5.216, 20.194], [8.704, 7.021, 22.842], [6.804, 4.839, 19.783], [2.34, 5.27, 22.57], [3.57, 6.965, 20.696], [7.585, 5.272, 22.557], [2.482, 3.42, 18.995], [4.827, 3.526, 24.338], [7.269, 10.516, 24.375], [6.121, 1.77, 23.961], [9.23, 8.899, 18.615], [3.457, 7.023, 22.862], [2.467, 7.042, 18.814], [8.702, 10.521, 22.841], [2.013, 3.519, 24.386], [6.048, 7.315, 20.101], [1.091, 3.452, 20.518], [4.373, 5.61, 18.377], [6.121, 5.271, 23.958], [10.071, 3.521, 24.317], [0.866, 5.269, 23.952], [8.314, 3.102, 16.525], [9.454, 1.301, 14.852], [0.364, 4.033, 16.215], [4.866, 1.778, 22.38], [4.867, 8.772, 22.378], [7.27, 7.022, 24.373], [2.012, 7.022, 24.379], [3.635, 10.555, 20.827], [7.586, 8.771, 22.554], [10.113, 1.775, 22.36], [0.979, 7.233, 20.118], [9.036, 3.477, 20.631], [10.114, 8.775, 22.362], [6.033, 10.292, 20.172], [10.172, 8.303, 12.22], [6.123, 8.769, 23.957], [4.411, 1.826, 16.688], [7.269, 3.522, 24.375], [0.865, 8.772, 23.95], [9.289, 5.026, 18.56], [3.454, 10.524, 22.861], [4.825, 10.524, 24.333], [7.002, 5.408, 17.239], [2.011, 10.522, 24.382], [10.356, 1.786, 20.184], [9.037, 6.963, 20.695], [4.971, 1.566, 20.32], [1.16, 2.042, 18.445], [10.072, 7.022, 24.316], [4.826, 7.023, 24.338], [1.393, 8.137, 17.526], [4.742, 8.817, 20.3], [4.293, 3.159, 12.495], [10.212, 8.684, 16.671], [3.957, 3.56, 20.542], [7.746, 3.548, 18.601], [8.703, 3.522, 22.842], [10.197, 1.979, 16.572], [2.338, 1.774, 22.567], [10.114, 5.27, 22.364], [8.955, 10.576, 20.734], [2.341, 8.775, 22.569], [4.864, 5.276, 22.379], [0.907, 10.42, 20.002], [10.07, 10.527, 24.315], [7.585, 1.771, 22.564], [6.131, 0.63, 16.619], [10.242, 8.837, 20.326], [1.411, 1.997, 15.306], [2.7, 8.787, 13.417], [3.791, 1.627, 18.666], [2.065, 3.969, 11.887], [3.236, 5.92, 12.564], [6.839, 0.345, 10.63], [4.715, 9.284, 13.104], [6.661, 2.098, 19.462], [9.143, 1.848, 18.51], [2.927, 3.42, 16.873], [4.33, 4.863, 13.889], [5.434, 8.936, 15.096], [7.82, 6.986, 18.679], [7.364, 1.724, 14.933], [4.7, 0.116, 11.139], [0.212, 9.016, 14.809], [4.846, 5.541, 15.748], [7.661, 10.602, 18.793], [0.556, 0.292, 12.703], [6.7, 8.801, 17.582], [2.409, 4.266, 14.389], [0.309, 10.605, 17.006], [1.639, 7.308, 12.336], [9.304, 9.897, 13.515], [3.54, 8.783, 18.742], [1.869, 10.454, 14.543], [2.168, 10.452, 18.21], [3.182, 0.34, 16.37], [8.982, 5.174, 16.059], [1.609, 5.197, 18.784]]}, "run_times": ["melt and quench of 2 cells with the learned potential PET-MAD, 64 runs (174 atoms): 2,977 to 5,186 s each on 4 vCPUs (AMD EPYC, Intel Xeon).", "r²SCAN relaxation in VASP, 128 runs (174 atoms): 2,202 to 7,858 s each on 16 vCPUs (AMD EPYC, Intel Xeon).", "HSE06 single point in VASP, 4 runs (174 atoms): 1,638 to 2,605 s each on 16 vCPUs (AMD EPYC, Intel Xeon)."]}